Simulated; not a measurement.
{"formula": "Ta6SnSb", "space_group": "Pm-3", "property": "optical response and colour of a metal", "method": {"name": "r²SCAN", "program": "dft", "known_error": "In our tests on 21 metals, its reflectance near 633 nm missed the measured one by 4 percentage points in the median, but by 19 to 28 in copper, TiN and AuAl₂, and in an earlier test by 38 in VN."}, "notes": ["The spectrum is that of independent particles, without local fields or spin–orbit coupling. The free electrons' damping isn't calculated, but taken as 0.1 eV. The transitions between bands are smeared by 0.1 eV, and their lifetimes, which would smooth peaks and dips, are left out.", "A reflectance is a flat surface's at normal incidence, and the colour is that of its mirror reflection in daylight. They and ε are means over polarisations. The film is free-standing and has that mean ε, and the sunlight is AM1.5G. The sphere is far smaller than the wavelength, and a value for a range is a mean over photon energy.", "The lowest plasmon is taken as the first energy at which ε₁ rises through zero with an ε₂ under 2, or under 5 if that zero is sharp. The strongest peak of energy loss can lie far higher. Over 8 eV ε₁ often grazes zero, so the plasmon can be many eV wide, and another zero could have counted. Its energy hasn't been tested against measurement."], "structure": {"cell": {"a": 5.282}, "sites": [["Ta", "6f", 0.2511, 0, 0.5], ["Sn", "1a", 0, 0, 0], ["Sb", "1b", 0.5, 0.5, 0.5]], "relaxed_in": "r²SCAN", "starting_structure": "a calculated one from the Open Quantum Materials Database"}, "values": {"unscreened_plasma_energy_of_free_electrons_eV": 3.34, "lowest_plasmon_eV": 18.83, "interband_onset_eV": null, "reflectance_percent": {"450 nm": 52, "550 nm": 52, "633 nm": 56, "650 nm": 57}, "permittivity_at_633_nm": {"ε1": 4.3, "ε2": 27}, "interband_ε2": {"0.5 eV": 61, "0.75 eV": 41, "1 eV": 32, "1.25 eV": 27, "1.5 eV": 29, "2 eV": 25, "3 eV": 19, "5 eV": 13}, "colour_CIELAB": {"L*": 78, "a*": 1, "b*": 1, "C*": 2}, "sunlight_absorbed_by_an_opaque_piece_percent": 44, "daylight_through_a_10_nm_film_percent": 19, "absorption_of_a_small_sphere_in_water_um2_per_um3": {"400 to 700 nm": 11, "700 to 1350 nm": 4.1}, "mean_interband_ε2_from_800_to_2500_nm": 35}, "ground_state": {"method": "r²SCAN", "program": "dft", "energy_above_hull_meV_per_atom": 0, "magnetic_order": "none"}, "notes_on_the_results": {"notes": ["The DFT code found the electrons' ground state again for the spectrum, with its own PAW datasets, at the structure that an earlier build had relaxed. The spectrum's ε₁ includes, at each photon energy, the part from the empty bands above those that are summed, and from the atoms' cores where their datasets allow that.", "The mean ε₁ first rises through zero at 0.83 eV, but with an ε₂ of 40 that is too damped to count as a plasmon. The lowest zero that is sharp, or has little loss, is the plasmon at 18.83 eV.", "The mean ε₂ of the transitions between bands is already over 1 at 0.3 eV, the lowest energy that is looked at, so no onset is given. A clear window, in which it stays under 1 just above the plasmon, is looked for only where the plasmon lies under 5 eV.", "The absorption of a small sphere of it in water has no strong, clear peak between 0.5 and 5 eV, but rises to 39 μm² per μm³ by 5 eV. The sphere's plasmon needs ε₁ near −3.5 and a small ε₂."]}, "run_times": {"this_property": ["r²SCAN single point with independent-particle optics (8 atoms, 432 k-points, 74 empty bands, k·p interpolation between the k-points): 77 s on 16 vCPUs (Intel Xeon)."]}}